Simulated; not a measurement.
{"formula": "Gd3BS6", "space_group": "Cmc2_1", "property": "relaxed structure and formation energy", "method": {"name": "r²SCAN", "program": "dft", "known_error": "On compounds other than oxides and halides in our tests, it missed measured formation enthalpies by 0.06 eV per atom and volumes by 1.6% on average. Its competing phases and elements may have used any of our builds. Put on one zero, their energies agreed within 0.13 meV per atom in nine of ten, but about one magnetic run in fifty ended in another state."}, "notes": ["The hull is built from a list of measured and predicted phases of these elements, in the same method. Most of those were relaxed by a learned potential and then loosely by DFT, which in a few left the potential's cell as it was.", "A label such as Gd1 counts that element's sites, in the structure's order.", "Our list of phases has no other structure of this formula, so none was compared.", "Its gap is called direct or indirect in the zone of the magnetic cell, which is twice as large as the crystal's primitive cell and folds its bands.", "The gap in r²SCAN is typically 20 to 30% too narrow, by our tests.", "r²SCAN can choose the wrong magnetic order, or give one to a crystal that really has none."], "values": {"formation_energy_eV_per_atom": -1.849, "energy_above_hull_meV_per_atom": 43, "cohesive_energy_eV_per_atom": 5.45, "band_gap_eV": 2.13, "gap_is_direct": false, "least_direct_gap_eV": 2.17, "density_g_per_cm3": 5.07, "volume_Å3_per_atom": 22.11, "magnetic_order": "antiferromagnetic", "kind_of_order_is_decided_in_this_method": true, "net_moment_μB_per_formula_unit": 0.0, "dimensions_of_bonding": 3, "is_polar": true, "nearest_neighbours_Å": {"B–S": 1.95, "Gd–S": 2.67}, "neighbours": {"Gd1": "7 S (6 at 2.73 to 2.83 and 1 at 3.23 Å)", "Gd2": "7 S at 2.67 to 3.02 Å", "B": "4 S (2 at 1.95, 1 at 1.96 and 1 at 1.98 Å)", "S1": "1 B at 1.96 Å and 3 Gd (2 at 2.84 and 1 at 3.23 Å)", "S2": "1 B at 1.98 Å and 4 Gd (2 at 2.96 and 2 at 3.02 Å)", "S3": "4 Gd at 2.67 to 2.75 Å", "S4": "1 B at 1.95 Å and 3 Gd (1 at 2.83, 1 at 2.84 and 1 at 2.87 Å)"}, "shortest_distances_of_other_pairs_Å": {"Gd–B": 3.49, "Gd–Gd": 3.91}, "lowest_mixture_of_other_formulas": [{"formula": "Gd2S3", "space_group": "Pnma", "share_of_atoms": 0.75, "formation_energy_eV_per_atom": -2.356, "structure_is_from": "the Materials Project"}, {"formula": "B2S3", "space_group": "Cm", "share_of_atoms": 0.25, "formation_energy_eV_per_atom": -0.5, "structure_is_from": "our own calculations"}], "energy_above_that_mixture_meV_per_atom": 43}, "structure": {"cell": {"a": 10.679, "b": 13.131, "c": 6.307}, "sites": [["Gd", "4a", 0, 0.1029, 0], ["Gd", "8b", 0.1829, 0.398, 0.0885], ["B", "4a", 0, 0.3045, 0.6382], ["S", "4a", 0, 0.2917, 0.3291], ["S", "4a", 0, 0.4452, 0.7504], ["S", "8b", 0.1617, 0.0277, 0.296], ["S", "8b", 0.1477, 0.2438, 0.7704]], "relaxed_in": "r²SCAN", "before_relaxation": {"source": "a guess, made by putting other elements into a known structure and scaling its cell", "space_group": "Cmc2_1", "cell": {"a": 10.545, "b": 13.155, "c": 6.369}, "sites": [["Gd", "4a", 0, 0.1026, 0], ["Gd", "8b", 0.1823, 0.3995, 0.0714], ["B", "4a", 0, 0.3024, 0.6207], ["S", "4a", 0, 0.2835, 0.2812], ["S", "4a", 0, 0.458, 0.75], ["S", "8b", 0.1611, 0.0226, 0.2864], ["S", "8b", 0.1618, 0.2366, 0.7829]]}}, "notes_on_the_results": {"notes": ["DFT reaches this structure both by itself and after a learned potential has taken the relaxation's first steps. No distortion of lower symmetry was looked for, except any that an order of spins or orbitals brings, so the crystal may be unstable against one.", "Through its 7 S, Gd1 shares edges with 8 Gd and 1 B, and corners with 2 Gd and 1 B. Through its 7 S, Gd2 shares a face with 1 Gd, edges with 5 Gd and 1 B, and corners with 5 Gd and 3 B. Through its 4 S, B shares edges with 3 Gd, and corners with 7 Gd.", "The formation energy is relative to ferromagnetic hcp Gd, α-rhombohedral B and orthorhombic S₈."]}, "run_times": {"relaxation_and_ground_state": ["The learned potential PET-OMat, first guess at the structure, which DFT may not use (20 atoms): 10 s on 4 vCPUs (AMD EPYC).", "r²SCAN single point, 10 runs (20 atoms, 24 k-points, spin-polarised): from 22 s to 32 s (both of those: light settings) on 4 vCPUs (Intel Xeon), summing to 4.4 min.", "r²SCAN single point, 15 runs (spin-polarised): from 12 s (40 atoms, 12 k-points, light settings) to 47 s (20 atoms, 96 k-points) on 16 vCPUs (Intel Xeon), summing to 6.0 min.", "r²SCAN relaxation, 2 runs (20 atoms, spin-polarised, 6 steps): 32 s (24 k-points) and 34 s (3×3×3 k-mesh) on 16 vCPUs (Intel Xeon).", "r²SCAN single point with band energies, 2 runs (40 atoms, 48 k-points, spin-polarised): 66 s (bands at 11 k-points) and 2.1 min (bands at 40 k-points) on 16 vCPUs (Intel Xeon).", "Together these used 3.1 vCPU-hours."]}}